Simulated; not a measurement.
{"formula": "Hf2RhIrAs2", "space_group": "Pm", "property": "point defect", "of": {"defect": "interstitial H"}, "method": {"name": "HSE06 supercell at one k-point, with the atoms held where r²SCAN left them after a search in PBEsol, and corrected for its size", "program": "VASP 6.6.1, with our DFT code for the band gap and the permittivities, and pydefect 0.10.1 for the correction", "known_error": "Hydrogen's levels were 0.09 eV from measured ones on average in eight semiconductors."}, "notes": ["Charges from +1 to −1 were calculated, in a supercell of 96 atoms whose images lie 11.4 Å apart. There, at one mean-value k-point, away from Γ, VASP relaxed 14 defect structures with PBEsol, and then, with r²SCAN, the best at each charge that the defect held. A relaxation stops, often at its first step in the second functional, once it is predicted to gain under 4 meV more in the first or 8 meV in the second, and that gain is counted. One that runs out of steps may have up to 50 meV left. The size correction (after Kumagai and Oba) uses a static permittivity of 20, from our DFT code's perturbation theory with r²SCAN. That functional gives this crystal a direct gap of only 0.24 eV, so the permittivity is a rough one, from a coarse k-mesh that avoids the points of high symmetry.", "This method can miss carriers that trap themselves on low-spin Co in its oxides, so it may miss one on Ir and Rh here, and a shallow level may in truth be deep.", "Only its likeliest places were calculated, so a lower one may have been missed. Only the nearest neighbours are listed, so longer bonds may be left out.", "A shallow level's depth isn't the hybrid's own, since the model takes its mass and permittivity from the study in r²SCAN.", "The remaining notes are on the crystal's structure and ground state.", "The ground state's band edges weren't searched for again with spin–orbit coupling, so its gap with that may be too wide. The ground state's two gaps alone don't show whether spin–orbit coupling has inverted the bands."], "caution": "Some of these results are doubtful; see the notes after them.", "structure": {"cell": {"a": 7.436, "b": 4.293, "c": 14.236, "beta": 100.03}, "sites": [["Hf", "1a", 0, 0, 0], ["Hf", "1a", 0.2478, 0, 0.7499], ["Hf", "1a", 0.4981, 0, 0.5008], ["Hf", "1a", 0.7495, 0, 0.2484], ["Hf", "1b", 0.0023, 0.5, 0.5011], ["Hf", "1b", 0.2491, 0.5, 0.2484], ["Hf", "1b", 0.5, 0.5, 0.0011], ["Hf", "1b", 0.7522, 0.5, 0.7512], ["Rh", "1a", 0.1869, 0, 0.5631], ["Rh", "1a", 0.6876, 0, 0.0611], ["Rh", "1a", 0.9374, 0, 0.8135], ["Rh", "1b", 0.1862, 0.5, 0.0614], ["Ir", "1a", 0.4377, 0, 0.3128], ["Ir", "1b", 0.438, 0.5, 0.8132], ["Ir", "1b", 0.6882, 0.5, 0.5628], ["Ir", "1b", 0.9372, 0.5, 0.3131], ["As", "1a", 0.125, 0, 0.3754], ["As", "1a", 0.3744, 0, 0.124], ["As", "1a", 0.6254, 0, 0.8753], ["As", "1a", 0.8756, 0, 0.6258], ["As", "1b", 0.1244, 0.5, 0.8752], ["As", "1b", 0.3746, 0.5, 0.6255], ["As", "1b", 0.6249, 0.5, 0.3752], ["As", "1b", 0.8745, 0.5, 0.1241]], "relaxed_in": "r²SCAN", "starting_structure": "a calculated one from the Open Quantum Materials Database"}, "values": {"host_band_gap_eV": 0.56, "stable_charges": [1, 0], "transition_levels": [{"charges": "+1/0", "above_valence_band_eV": 0.56, "below_conduction_band_eV": 0.0, "kind": "shallow donor"}]}, "ground_state": {"method": "r²SCAN", "program": "our DFT code", "energy_above_hull_meV_per_atom": 0, "magnetic_order": "none"}, "notes_on_the_results": {"notes": ["VASP then ran HSE06 on three of the defect's structures and on the perfect cell, with the atoms held. Those are the states that were stable in r²SCAN or might become so, and the hybrid hasn't tested any other charge. The valence-band top is the perfect cell's highest level, moved by r²SCAN's step from its k-point to the true top, and the gap of 0.6 eV is HSE06's by our DFT code. These values leave out spin–orbit coupling, which narrows the ground state's gap by 0.08 eV.", "As the Fermi level rises through the gap, the defect's charge goes from +1 to 0. (+1/0) is shallow: no deeper state of its electron was found, and a hydrogen-like model with a calculated band mass of 0.12 free-electron masses binds it by under 0.01 eV. No negative state was found to be stable in the gap (though the crossing (+1/−1) lies only 0.24 eV inside the conduction band).", "Counting from the valence-band top, the study from r²SCAN's energies, in the same gap, has (+1/0) shallow, under 0.01 eV from the conduction-band bottom by a hydrogen-like model.", "At a charge of +1, it has 1 Ir at 1.63 Å.", "In HSE06 some of the charge is in a band at a charge of 0, so that state is left out.", "These further numbers aren't settled. A state at a charge of 0 isn't counted, since some of the charge is in a band. If it is counted, then by HSE06's own states, at +1, 0 and −1, (+1/0) lies 0.41 eV inside the conduction band. The energy of so spread an electron depends on the cell. At its one k-point, the perfect crystal's lowest empty level lies 0.66 eV above the conduction-band bottom, and the electron gains up to 0.07 eV by exchange with itself.", "The remaining notes are on the crystal's structure and ground state.", "In r²SCAN, a gap as narrow as this crystal's is often half the real one, or less."]}, "run_times": {"this_property": ["Our DFT code, r²SCAN single point (24 atoms, 24 k-points): 35 s on 4 vCPUs (AMD EPYC).", "Our DFT code, HSE06 single point with band energies, 2 runs (24 atoms, 40 k-points): 13 min (bands at 5 k-points) and 13 min (bands at 2 k-points) on 32 vCPUs (AMD EPYC).", "Our DFT code, r²SCAN single point with band energies (24 atoms, 40 k-points, bands at 4 k-points): 55 s on 4 vCPUs (AMD EPYC).", "Our DFT code, r²SCAN DFPT permittivity and Born charges with their ground state (24 atoms, 18 k-points): 15 min on 16 vCPUs (AMD EPYC).", "Our DFT code, r²SCAN DFPT Γ-point phonons with their ground state (24 atoms, 18 k-points): 3.0 h on 16 vCPUs (AMD EPYC).", "pydefect, finite-size charge corrections, 16 runs: 2 to 4 s each on 4 vCPUs (AMD EPYC), summing to 49 s.", "Its runs, timed or not, include those on the perfect crystal, and the semilocal search for the defect's structures."]}}